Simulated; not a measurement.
{"formula": "Cr2Ru2N", "space_group": "R-3m", "property": "magnetocrystalline anisotropy and orbital moments", "method": {"name": "r²SCAN with spin–orbit coupling, in the projected form, by second variation, summed by tetrahedra, without the spins' canting", "program": "dft", "known_error": "On 20 ferromagnetic metals in our tests, given their measured structures and orders, it had the measured easy direction for 16 and the anisotropy constant within a factor of two for 10, but another order can reverse its sign. r²SCAN has no unique form for spins that can tilt. On 60 random magnets with small cells, in the DFT code but with smearing, older PAW data and coarser k-meshes, the spin–orbit part in its multicollinear form, which we trust less, differed from the projected form's by a median of 21%, and had the other sign for 6."}, "notes": ["The anisotropy is for 0 K, and includes the dipolar energy. We haven't tested the orbital moments against measurements.", "The remaining notes are on the crystal's structure and ground state.", "r²SCAN can give a metal moments that are too large, or that the real one lacks, and can choose the wrong order.", "r²SCAN puts the magnetic metals Cr, Fe and Co too low in energy beside many of their compounds, so this crystal's energy above the hull may be too high."], "caution": "The crystal's structure or ground state is in some doubt; see the notes after the results.", "structure": {"cell": {"a": 2.713, "c": 26.473}, "sites": [["Cr", "6c", 0, 0, 0.3796], ["Ru", "6c", 0, 0, 0.124], ["N", "3a", 0, 0, 0]], "relaxed_in": "r²SCAN", "starting_structure": "a calculated one, made by putting other elements into a structure from the Materials Project or the Crystallography Open Database and relaxing it with the learned potential PET-OMat"}, "values": {"anisotropy_constant_MJ_per_m3": 0.21, "anisotropy_energy_meV_per_magnetic_atom": 0.038, "easy_axis": "[0.50 1 −0.03]", "hard_axis": "a", "direction_is_clear_of_the_k_point_error": true, "orbital_moments_μB": {"spins along [0.50 1 −0.03]": {"Cr": 0.001, "Ru": 0.01}, "spins along [241]": {"Cr": -0.008, "Ru": 0.017}}}, "ground_state": {"method": "r²SCAN", "program": "dft", "energy_above_hull_meV_per_atom": 170, "magnetic_order": "antiferromagnetic"}, "notes_on_the_results": {"notes": ["In the calculated order, spins are opposed in 2/3 of the Cr–Cr pairs at 2.71 Å and in 1/3 at 2.91 Å. The real crystal's pattern can be another.", "Spin–orbit coupling is added to the collinear state by second variation. In r²SCAN the spin moments within atomic spheres are Cr ±1.53, Ru ±0.20 μB.", "The easiest direction is [0.50 1 −0.03]. Spins along [241] cost 0.0377 meV per magnetic atom more, and along a, the hardest, 0.0535. The barrier between the first two is K = 0.215 MJ/m³, to within about 0.043 from the k-points and how they are summed. The order has less symmetry than the crystal, and this is for the domain whose spins are reversed by the shortest step along [110] and kept by that along a.", "In meV per magnetic atom, the energy along [241] less that along [0.50 1 −0.03] is made of +0.0219 from spin–orbit coupling in second variation with smearing, +0.0151 from removing the smearing and +0.0007 from the dipolar fields between the atoms (without a sample's shape). Half the change in each element's spin–orbit energy is Cr +0.0236, Ru −0.0063, N −0.0003. That splits what two elements cause together equally between them, and would add up to the first part if second order were exact. The shares leave out what removing the smearing adds, so they are at best a rough guide to which element causes the anisotropy.", "Orbital moments are means over a site's atoms, projected on orthogonalised (Löwdin) atomic orbitals, in second variation, and positive where parallel to the atom's spin.", "The dipolar part is summed over the spin density of the run without spin–orbit coupling. It leaves out each atom's field on itself, taking an atom to be all the points that lie nearest to it. With touching spheres as the atoms, it would be +0.0028 meV per magnetic atom, in place of +0.0007.", "In its projected form, r²SCAN sees the spin density only along the direction that is being tested, so a tilt of the spins away from that direction has no exchange field. Symmetry lets the spins cant when they lie along some of these directions. The projected form leaves out the energy of that canting, which can exceed the whole anisotropy, and reverse its sign.", "The finest k-mesh has 1,536 points. The directions' energies are summed on it by tetrahedra, which have no smearing but converge more slowly with the k-mesh. The density, the spin and orbital moments and the elements' shares have a Gaussian smearing of 0.1 eV. The PAW data and the cutoff, of 561 eV, are the defaults of the DFT code.", "The remaining notes are on the crystal's structure and ground state.", "In its magnetic order, a distortion strains the crystal by up to 0.2% and shifts atoms by up to 0.02 Å, which is averaged out in the structure that is given."]}, "run_times": {"this_property": ["r²SCAN single point (20 atoms, 192 k-points, spin-polarised): 39 s on 8 vCPUs (Intel Xeon).", "NumPy and SciPy, dipolar sum over the spin density: 7 s on 8 vCPUs (Intel Xeon).", "r²SCAN single point with force-theorem magnetic anisotropy, continued from the converged state (20 atoms, 192 k-points, 1,536-point k-mesh for the non-self-consistent bands, spin-polarised): 12 min on 8 vCPUs (Intel Xeon).", "Together these used 1.7 vCPU-hours."]}}